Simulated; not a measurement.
{"material": "A free film of polar orthorhombic (Pca2₁) HfO2 with (011) faces, 8 layers of cations thick, at its crystal's own lattice, with 3 × (H2O taken up) on each face of the cell, with 1 × (H⁺ taken off on the polarisation's positive face and H⁺ added on its negative one) in the cell", "series": ["A free film of a compound in the phase polar orthorhombic (Pca2₁) with (011) faces, 8 layers of cations thick, at its crystal's own lattice, with 3 × (H2O taken up) on each face of the cell, with 1 × (H⁺ taken off on the polarisation's positive face and H⁺ added on its negative one) in the cell. What changes is the compound.", "A free film of polar orthorhombic (Pca2₁) HfO2 with (011) faces, at its crystal's own lattice, with 3 × (H2O taken up) on each face of the cell, with 1 × (H⁺ taken off on the polarisation's positive face and H⁺ added on its negative one) in the cell. What changes is the thickness.", "A free film of polar orthorhombic (Pca2₁) HfO2 with (011) faces, 8 layers of cations thick, at its crystal's own lattice, with n × (H2O taken up) on each face of the cell, with 1 × (H⁺ taken off on the polarisation's positive face and H⁺ added on its negative one) in the cell. What changes is the number n.", "A free film of polar orthorhombic (Pca2₁) HfO2 with (011) faces, 8 layers of cations thick, at its crystal's own lattice, with 3 × (H2O taken up) on each face of the cell. What changes is what cancels the polarisation's bound charge."], "method": "Plane-wave PAW DFT in VASP 6.6.1, with static nuclei and a 600 eV cutoff, on a neutral periodic film of Hf16O38H12 with 14 Å of vacuum and a dipole correction. It was cut from the crystal's r²SCAN+rVV10 structure (indexed on a cell of 5.225, 5.015 and 5.038 Å at 90.0°, 90.0° and 90.0°), with a face of 5.225 × 7.108 Å at 90.0°. Energies are on a 2×1 k-mesh that is shifted off Γ. Levels are on a 2×2 one with Γ, which can miss a band's edge, and so are HSE06's energies, as differences from r²SCAN+rVV10's. One-shot HSE06 is HSE06's energy and levels on r²SCAN+rVV10's orbitals, without self-consistency. There is no vibrational energy, substrate or electrode. The learned potential PET-MAD, with an electrostatic term of ours, relaxed 1457 arrangements of a face on 1 cut of the crystal, with the inside held, and then 48 whole films. It also relaxed 5 starts made from the forms that like films take at another thickness or strain, in a smaller cell or in a like compound. With steps from PET-MAD, r²SCAN+rVV10 relaxed 3 structures, and this is the lowest that keeps the phase. The others ended +0.04 and +0.07 eV from it. No larger cell was searched, and no other phase unless this film or a like one fell into it. Every atom was free, with no symmetry. The other functionals' values are single points on that structure and on its crystal's. By our own marks, a film keeps its phase if at most a twentieth of its middle layers' bonds break, as few are new, and as vectors they lie within 0.35 Å of the crystal's on average. A bond that moves by over 1.2 Å counts as broken.", "known_errors": ["We have no measured energy for this sort of ending.", "The crystals' ionisation energies in HSE06, one-shot or self-consistent, against 9 from photoemission on oxides and GaN: 7% off on average (our mark is 10%), and 3 are too large in size; the changes between them are 71% off (mark 50%), and 24 of 27 go the right way. This missed our marks.", "A search with twice the effort, from another seed, found a lower form, by over 0.02 J/m², in 3 of 34 films with an ending or moved ions that keep their phase. The largest gain was 0.09 J/m², or 8% of their mean surface energy.", "The records give the forms so found, but a film with no such start may have missed as much.", "With hydrogen on the faces, the levels depend on which of several nearly tied arrangements is lowest. In 33 of our first 94 watered films with several forms, those within 0.1 eV of each other differed by over 0.5 eV in the vacuum's step, and by up to 1.9 eV, or 30% of an ionisation energy.", "In PBEsol, Quantum ESPRESSO's energies for each area differ from VASP's by 1.1% on average, in 82 of our bare films.", "On average over the 348 of our bare HfO2 films that had both, one-shot HSE06 differs from self-consistent HSE06 by 0.3% in the energy for each area, +0.05 eV (+0.6%) in the ionisation energy and +0.13 eV (+2.5%) in the gap.", "Another code, our DFT code, with its own PAW files, puts the polar, antipolar and tetragonal crystals' r²SCAN+rVV10 energies over the monoclinic's within 2.1 meV per cation of VASP's, and within 3.5%."], "doubts": ["Some of these results are doubtful; see the notes after them."], "thickness_at_the_crystal's_density_nm": 1.42, "r²SCAN+rVV10_phase": "Of the 81 bonds that its middle has as cut, it has broken 0, and it has made 0 new. As vectors they lie 0.06 Å from the crystal's. The coordination there is 6.8. So it keeps its phase.", "energies": {"about": "The film's energy over that of its crystal and the gases, for the area of its two faces, so it's their mean. The cell takes up 6 H2O, as free molecules at 0 K.", "surface_energy_J_per_m2": {"r²SCAN+rVV10": -0.093, "r²SCAN": -0.161, "PBEsol": -0.246, "LDA": -0.512, "one-shot HSE06": -0.075}, "the_compound's_usual_phase": "monoclinic (P2₁/c)", "the_film's_energy_over_that_phase's_crystal_and_the_gases_meV_per_cation": {"r²SCAN+rVV10": 17.7, "r²SCAN": 15.0, "PBEsol": -11.4, "LDA": -99.7, "one-shot HSE06": 50.2}, "its_own_crystal's_part_of_that_meV_per_cation": {"r²SCAN+rVV10": 44.8, "r²SCAN": 61.7, "PBEsol": 60.0, "LDA": 48.6, "one-shot HSE06": 71.9}, "coverage": "8.08 × (H2O taken up) per nm²", "energy_of_the_change_from_the_bare_film_eV": {"for": "the whole cell", "r²SCAN+rVV10": -10.428, "r²SCAN": -9.5, "PBEsol": -9.269, "LDA": -11.551, "one-shot HSE06": -8.37, "methods_agree_on_the_sign": "yes"}}, "r²SCAN+rVV10_stress": {"about": "The film's stress beyond its crystal's, as the mean of its two faces. It's positive where a face would shrink, and x is along the cell's first axis.", "surface_stress_N_per_m": {"xx": -0.68, "yy": 1.09, "xy": 0.02}}, "r²SCAN+rVV10_polarisation": {"the_crystal's_bound_charge_by_formal_charges": "0.91 e on each face of the cell (39 μC/cm²), positive on the bottom", "opposite_charge_of_the_moved_ions_e": 1, "cations'_mean_shift_against_the_anions_along_x_y_and_the_normal_A": {"in_the_crystal": [0.0, 0.204, -0.203], "in_the_film's_middle": [0.0, 0.206, -0.218]}, "about_that_shift": "The film's is the crystal's, plus the mean change in each middle cation's offset from the centre of the 8 anions that are its nearest in the unstrained crystal.", "that_shift_in_the_middle_along_the_crystal's_as_percent_of_it": 104}, "levels_eV": {"the_top's_vacuum_over_the_bottom's": {"r²SCAN+rVV10": 0.09, "r²SCAN": 0.08, "PBEsol": 0.15, "LDA": 0.2}, "about_the_edges": "Against the vacuum beside each face. The film's own edges are its last filled and first empty levels, wherever in the film they lie. The crystal's edges are those of the bulk, placed by the mean potential at the middle layers' cations, so they leave out surface states and confinement.", "the_film's_own_edges": {"r²SCAN+rVV10": {"top": {"ionisation_energy": 6.58, "electron_affinity": 1.58}, "bottom": {"ionisation_energy": 6.5, "electron_affinity": 1.5}, "gap": 5.0}, "one-shot HSE06": {"top": {"ionisation_energy": 7.36, "electron_affinity": 1.08}, "bottom": {"ionisation_energy": 7.28, "electron_affinity": 1.0}, "gap": 6.28}}, "the_crystal's_edges": {"r²SCAN+rVV10": {"top": {"ionisation_energy": 6.63, "electron_affinity": 1.62}, "bottom": {"ionisation_energy": 6.55, "electron_affinity": 1.54}, "gap": 5.01}, "one-shot HSE06": {"top": {"ionisation_energy": 7.38, "electron_affinity": 1.11}, "bottom": {"ionisation_energy": 7.3, "electron_affinity": 1.03}, "gap": 6.27}}, "change_in_the_crystal's_ionisation_energy_from_the_bare_film_as_the_faces'_mean": {"r²SCAN+rVV10": 0.24, "one-shot HSE06": 0.23, "methods_agree_on_the_sign": "yes"}}, "r²SCAN+rVV10_structure": {"about": "Coordinations are Hoppe's effective ones, with their weighted bond lengths. An anion's charge is Bader's, with its hydrogens'. A face's anions are those down to 1.2 Å under its outer layer of cations.", "space_group_within_0.05_A": "P1", "its_cut_leaves_two_like_faces": false, "the_crystal": {"coordination": 6.8, "bond_A": 2.131, "bader_charge_e": 2.66, "anions": ["4 O on 3 cations at 2.10 Å, -1.32 e", "4 O on 4 cations at 2.17 Å, -1.34 e"]}, "layers_of_cations_from_the_top": {"coordination": [6.3, 6.8, 6.8, 6.8, 6.8, 6.8, 6.9, 6.4], "bond_A": [2.109, 2.13, 2.131, 2.131, 2.132, 2.13, 2.14, 2.106], "bader_charge_e": [2.65, 2.67, 2.66, 2.66, 2.66, 2.66, 2.67, 2.66]}, "spacings_between_them_A": [1.701, 1.801, 1.769, 1.786, 1.758, 1.828, 1.666], "their_changes_from_the_crystal's_percent": [-4.3, 1.3, -0.4, 0.5, -1.1, 2.9, -6.2], "each_face's_anions_and_any_foreign_ones_inside": {"top": ["3 O on 3 cations at 2.10 Å, -1.31 e", "1 OH on 1 cation at 2.07 Å, -0.67 e", "2 OH on 2 cations at 2.20 Å, -0.71 e", "1 OH2 on 0 cations, -0.00 e", "1 OH2 on 1 cation at 2.24 Å, +0.02 e"], "bottom": ["3 O on 3 cations at 2.10 Å, -1.31 e", "2 OH on 1 cation at 2.06 Å, -0.68 e", "1 OH on 2 cations at 2.15 Å, -0.69 e", "1 OH2 on 1 cation at 2.16 Å, +0.01 e"]}, "cell_A": [[5.225, 0.0, 0.0], [0.0, 7.108, 0.0], [0.0, 0.0, 31.7]], "fractional_positions": {"H": "0.4565 0.6182 0.7790; 0.8873 0.3558 0.7721; 0.5887 0.1058 0.7720; 0.7577 0.5997 0.7706; 0.0762 0.4849 0.7487; 0.8184 0.9929 0.7251; 0.1697 0.9368 0.7168; 0.5221 0.6322 0.2873; 0.4479 0.0784 0.2690; 0.6591 0.8907 0.2580; 0.9071 0.7596 0.2457; 0.9682 0.4694 0.2210", "O": "0.9898 0.4717 0.7762; 0.5956 0.6768 0.7638; 0.6654 0.1976 0.7536; 0.3547 0.9608 0.7177; 0.2684 0.4949 0.7044; 0.8575 0.8963 0.7040; 0.7427 0.4586 0.6915; 0.1298 0.2101 0.6627; 0.2290 0.7529 0.6482; 0.6325 0.1404 0.6455; 0.7355 0.7207 0.6380; 0.3672 0.4657 0.6077; 0.8672 0.3942 0.5913; 0.2629 0.0055 0.5908; 0.7618 0.9659 0.5805; 0.1288 0.7172 0.5511; 0.6291 0.6433 0.5349; 0.2349 0.2585 0.5347; 0.7350 0.2185 0.5252; 0.3712 0.9673 0.4956; 0.2634 0.5109 0.4788; 0.8691 0.8939 0.4783; 0.7617 0.4694 0.4696; 0.1233 0.2173 0.4408; 0.2359 0.7649 0.4222; 0.6230 0.1415 0.4219; 0.7348 0.7202 0.4130; 0.3644 0.4687 0.3836; 0.8655 0.3910 0.3693; 0.2531 0.0196 0.3663; 0.7528 0.9661 0.3553; 0.1286 0.7212 0.3271; 0.6147 0.6055 0.3130; 0.2549 0.2699 0.3095; 0.7674 0.2226 0.2998; 0.3744 0.9542 0.2731; 0.8500 0.8889 0.2544; 0.9942 0.5435 0.2458", "Hf": "0.4705 0.2453 0.6977; 0.5280 0.7080 0.6943; 0.0254 0.4884 0.6468; 0.9653 0.9767 0.6379; 0.4630 0.7420 0.5878; 0.5312 0.2297 0.5833; 0.0326 0.9970 0.5312; 0.9656 0.4783 0.5283; 0.4661 0.2464 0.4751; 0.5328 0.7302 0.4717; 0.0342 0.4995 0.4208; 0.9576 0.9848 0.4150; 0.4557 0.7541 0.3649; 0.5378 0.2355 0.3557; 0.0452 0.0128 0.3078; 0.9851 0.4690 0.3076"}}, "notes_on_the_results": {"doubts": ["The bare film that its change counts from is only metastable, 0.36 J/m² over one that has left the phase, in r²SCAN+rVV10.", "Some of its molecules are on no cation, and can turn at little cost, so its levels and the vacuum's step are those of just one of many nearly tied arrangements."]}, "run_times": ["a crystal's r²SCAN+rVV10 relaxation in VASP, with steps from PET-MAD (12 atoms): 430 s on 8 vCPUs (AMD EPYC).", "a search of the faces with the learned potential PET-MAD, 5 runs (48 to 66 atoms): 299 to 1,077 s each on 16 vCPUs (AMD EPYC, Intel Xeon).", "a film's r²SCAN+rVV10 relaxation in VASP, with steps from PET-MAD, 10 runs (48 to 66 atoms): 520 to 2,194 s each on 16 vCPUs (AMD EPYC, Intel Xeon).", "relaxations with the learned potential PET-MAD, 4 runs (48 to 66 atoms): 42 to 75 s each on 8 vCPUs (AMD EPYC, Intel Xeon).", "a film's single points in VASP, in r²SCAN+rVV10, r²SCAN, PBEsol and the LDA, with Bader's charges by critic2, 2 runs (48 to 66 atoms): 600 to 757 s each on 16 vCPUs (Intel Xeon).", "a film's one-shot HSE06 single point in VASP, after one in r²SCAN+rVV10, 2 runs (48 to 66 atoms): 608 to 980 s each on 16 vCPUs (AMD EPYC, Intel Xeon).", "a crystal's single points in VASP, in r²SCAN+rVV10, r²SCAN, PBEsol and the LDA, with Bader's charges by critic2, 2 runs (12 atoms): 138 to 257 s each on 8 vCPUs (AMD EPYC, Intel Xeon).", "a crystal's one-shot HSE06 single point in VASP, after one in r²SCAN+rVV10, 3 runs (12 atoms): 124 to 135 s each on 8 vCPUs (AMD EPYC, Intel Xeon).", "a crystal's r²SCAN+rVV10 relaxation in VASP, with steps from PET-MAD (12 atoms): 473 s on 16 vCPUs (AMD EPYC).", "a crystal's single points in VASP, in r²SCAN+rVV10, r²SCAN, PBEsol and the LDA, with Bader's charges by critic2 (12 atoms): 176 s on 16 vCPUs (AMD EPYC).", "a film's HSE06 single point in VASP, after one in r²SCAN+rVV10 (48 atoms): 4,595 s on 32 vCPUs (AMD EPYC).", "a crystal's HSE06 single point in VASP, after one in r²SCAN+rVV10 (12 atoms): 711 s on 32 vCPUs (AMD EPYC).", "a molecule's r²SCAN+rVV10 relaxation in VASP, and its single points in the other functionals (3 atoms): 457 s on 16 vCPUs (AMD EPYC)."]}